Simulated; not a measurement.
{"formula": "Ba2YTaO6", "space_group": "Fm-3m", "property": "formation and cohesive energy", "units": {"formation energy": "eV per atom", "cohesive energy": "eV per atom"}, "notes": ["These energies are for 0 K, without zero-point motion, and without spin–orbit coupling unless their method names it.", "The starting structure is a calculated one from the Materials Project, with 10 atoms in the primitive cell.", "A method without structure_from relaxed the crystal itself. Its time sums all of its runs on this crystal, with any search of magnetic orders. A method with structure_from starts from that ground state, whose runs its time leaves out, and so does one with relaxed_again_from, which then relaxes the crystal by its own method. Runs on elements and free atoms, which many crystals share, are mostly left out too. Machines differ, so like runs' times can differ severalfold. K-points are counted before symmetry."], "calculated": {"the local density approximation": [{"method": "LDA", "program": "dft", "notes": ["Its PAW files were made for PBE, and in tests two programs' LDA formation energies typically differed by 0.01 eV per atom, and by 0.02 in oxides."], "values": {"formation energy": -3.536}, "vCPU_hours": 0.041, "longest_run": "LDA relaxation (10 atoms, 4×4×4 k-mesh, 4 steps): 6 s on 4 vCPUs (Intel Xeon)"}], "GGAs": [{"method": "BLYP", "program": "dft", "values": {"formation energy": -3.315}, "vCPU_hours": 0.044, "longest_run": "BLYP relaxation (10 atoms, 4×4×4 k-mesh, 5 steps): 7 s on 4 vCPUs (Intel Xeon)"}, {"method": "PBE", "program": "dft", "values": {"formation energy": -3.172}, "vCPU_hours": 0.042, "longest_run": "PBE relaxation (10 atoms, 4×4×4 k-mesh, 5 steps): 7 s on 4 vCPUs (Intel Xeon)"}, {"method": "PBEsol", "program": "dft", "values": {"formation energy": -3.263}, "vCPU_hours": 0.043, "longest_run": "PBEsol relaxation (10 atoms, 4×4×4 k-mesh, 5 steps): 7 s on 4 vCPUs (Intel Xeon)"}, {"method": "revPBE", "program": "dft", "values": {"formation energy": -3.011}, "vCPU_hours": 0.043, "longest_run": "revPBE relaxation (10 atoms, 4×4×4 k-mesh, 5 steps): 7 s on 4 vCPUs (Intel Xeon)"}, {"method": "RPBE", "program": "dft", "values": {"formation energy": -2.994}, "vCPU_hours": 0.043, "longest_run": "RPBE relaxation (10 atoms, 4×4×4 k-mesh, 5 steps): 7 s on 4 vCPUs (Intel Xeon)"}], "GGAs with dispersion forces": [{"method": "PBE+D3", "program": "dft", "values": {"formation energy": -3.26}, "vCPU_hours": 0.043, "longest_run": "PBE+D3 relaxation (10 atoms, 4×4×4 k-mesh, 4 steps): 7 s on 4 vCPUs (Intel Xeon)"}, {"method": "revPBE+D3", "program": "dft", "values": {"formation energy": -3.179}, "vCPU_hours": 0.047, "longest_run": "revPBE+D3 single point (10 atoms, 7×7×7 k-mesh): 7 s on 4 vCPUs (Intel Xeon)"}], "meta-GGAs": [{"method": "r²SCAN", "program": "dft", "values": {"formation energy": -3.476, "cohesive energy": 6.8}, "vCPU_hours": 0.066, "longest_run": "r²SCAN relaxation (10 atoms, 4×4×4 k-mesh, 4 steps): 11 s on 4 vCPUs (Intel Xeon)", "notes_on_the_results": {"notes": ["Its formation energy is from bcc Ba (space group Im-3m), hcp Y (space group P6_3/mmc, ferromagnetic in r²SCAN, unlike the real metal; the moments lower it by about 40 meV per atom), bcc Ta (space group Im-3m) and O₂ molecules."]}}, {"method": "r²SCAN+D3", "program": "dft", "values": {"formation energy": -3.522}, "vCPU_hours": 0.05, "longest_run": "r²SCAN+D3 single point (10 atoms, 4×4×4 k-mesh, spin-polarised): 7 s on 4 vCPUs (Intel Xeon)", "notes_on_the_results": {"notes": ["Its formation energy is from bcc Ba (space group Im-3m), hcp Y (space group P6_3/mmc, ferromagnetic in r²SCAN+D3, unlike the real metal; the moments lower it by about 40 meV per atom), bcc Ta (space group Im-3m) and O₂ molecules."]}}, {"method": "r²SCAN+D4", "program": "dft", "values": {"formation energy": -3.523}, "vCPU_hours": 0.046, "longest_run": "r²SCAN+D4 relaxation (10 atoms, 4×4×4 k-mesh, 5 steps): 8 s on 4 vCPUs (Intel Xeon)", "notes_on_the_results": {"notes": ["Its formation energy is from bcc Ba (space group Im-3m), hcp Y (space group P6_3/mmc, ferromagnetic in r²SCAN+D4, unlike the real metal; the moments lower it by about 40 meV per atom), bcc Ta (space group Im-3m) and O₂ molecules."]}}, {"method": "r²SCAN+rVV10", "program": "dft", "values": {"formation energy": -3.544, "cohesive energy": 6.97}, "vCPU_hours": 0.054, "longest_run": "r²SCAN+rVV10 relaxation (10 atoms, 4×4×4 k-mesh, 5 steps): 8 s on 4 vCPUs (Intel Xeon)", "notes_on_the_results": {"notes": ["Its formation energy is from bcc Ba (space group Im-3m), hcp Y (space group P6_3/mmc, ferromagnetic in r²SCAN+rVV10, unlike the real metal; the moments lower it by about 40 meV per atom), bcc Ta (space group Im-3m) and O₂ molecules."]}}, {"method": "r²SCAN+rVV10, corrected for spin–orbit coupling", "program": "dft", "structure_from": "r²SCAN+rVV10", "spin_orbit_shift_from": {"formation energy": "r²SCAN+rVV10+SOC"}, "values": {"formation energy": -3.542}, "vCPU_hours": 0.011, "longest_run": "r²SCAN+rVV10+SOC single point with band energies (10 atoms, 4×4×4 k-mesh, bands at 6 k-points): 10 s on 4 vCPUs (Intel Xeon)", "notes_on_the_results": {"notes": ["Its formation energy is from bcc Ba (space group Im-3m), hcp Y (space group P6_3/mmc, ferromagnetic in r²SCAN+rVV10, unlike the real metal; the moments lower it by about 40 meV per atom), bcc Ta (space group Im-3m) and O₂ molecules."]}}, {"method": "r²SCAN, corrected for spin–orbit coupling", "program": "dft", "structure_from": "r²SCAN", "spin_orbit_shift_from": {"formation energy": "r²SCAN+SOC"}, "values": {"formation energy": -3.475}, "vCPU_hours": 0.01, "longest_run": "r²SCAN+SOC single point with band energies (10 atoms, 4×4×4 k-mesh, bands at 6 k-points): 9 s on 4 vCPUs (Intel Xeon)", "notes_on_the_results": {"notes": ["Its formation energy is from bcc Ba (space group Im-3m), hcp Y (space group P6_3/mmc, ferromagnetic in r²SCAN, unlike the real metal; the moments lower it by about 40 meV per atom), bcc Ta (space group Im-3m) and O₂ molecules."]}}], "hybrid functionals": [{"method": "B3LYP", "program": "dft", "values": {"formation energy": -3.472}, "vCPU_hours": 0.15, "longest_run": "B3LYP relaxation (10 atoms, 3×3×3 k-mesh, 6 steps): 15 s on 16 vCPUs (AMD EPYC)", "notes_on_the_results": {"notes": ["Its formation energy is from bcc Ba (space group Im-3m), hcp Y (space group P6_3/mmc, antiferromagnetic in the lowest state that our search found in B3LYP, unlike the real metal), bcc Ta (space group Im-3m) and O₂ molecules."]}}, {"method": "HSE06", "program": "dft", "values": {"formation energy": -3.287}, "vCPU_hours": 0.16, "longest_run": "HSE06 relaxation (10 atoms, 3×3×3 k-mesh, 4 steps): 12 s on 16 vCPUs (AMD EPYC)", "notes_on_the_results": {"notes": ["Its formation energy is from bcc Ba (space group Im-3m), hcp Y (space group P6_3/mmc, ferromagnetic in the lowest state that our search found in HSE06, unlike the real metal; the moments lower it by about 50 meV per atom), bcc Ta (space group Im-3m) and O₂ molecules."]}}, {"method": "HSE06+D3", "program": "dft", "values": {"formation energy": -3.399}, "vCPU_hours": 0.12, "longest_run": "HSE06+D3 relaxation (10 atoms, 3×3×3 k-mesh, 5 steps): 11 s on 16 vCPUs (AMD EPYC)", "notes_on_the_results": {"notes": ["Its formation energy is from bcc Ba (space group Im-3m), hcp Y (space group P6_3/mmc, antiferromagnetic in the lowest state that our search found in HSE06+D3, unlike the real metal), bcc Ta (space group Im-3m) and O₂ molecules."]}}, {"method": "HSEsol", "program": "dft", "values": {"formation energy": -3.382}, "vCPU_hours": 0.39, "longest_run": "HSEsol relaxation (10 atoms, 3×3×3 k-mesh, 5 steps): 65 s on 16 vCPUs (AMD EPYC)", "notes_on_the_results": {"notes": ["Its formation energy is from bcc Ba (space group Im-3m), hcp Y (space group P6_3/mmc, ferromagnetic in the lowest state that our search found in HSEsol, unlike the real metal), bcc Ta (space group Im-3m) and O₂ molecules."]}}, {"method": "PBE0", "program": "dft", "values": {"formation energy": -3.316}, "vCPU_hours": 0.16, "longest_run": "PBE0 relaxation (10 atoms, 3×3×3 k-mesh, 4 steps): 15 s on 16 vCPUs (AMD EPYC)", "notes_on_the_results": {"notes": ["Its formation energy is from bcc Ba (space group Im-3m), hcp Y (space group P6_3/mmc, ferromagnetic in the lowest state that our search found in PBE0, unlike the real metal), bcc Ta (space group Im-3m) and O₂ molecules."]}}, {"method": "r²SCAN0", "program": "dft", "values": {"formation energy": -3.516}, "vCPU_hours": 0.15, "longest_run": "r²SCAN0 relaxation (10 atoms, 3×3×3 k-mesh, 5 steps): 13 s on 16 vCPUs (AMD EPYC)", "notes_on_the_results": {"notes": ["Its formation energy is from bcc Ba (space group Im-3m), hcp Y (space group P6_3/mmc, antiferromagnetic in the lowest state that our search found in r²SCAN0, unlike the real metal), bcc Ta (space group Im-3m) and O₂ molecules."]}}, {"method": "r²SCANh", "program": "dft", "values": {"formation energy": -3.492}, "vCPU_hours": 0.14, "longest_run": "r²SCAN relaxation (10 atoms, 4×4×4 k-mesh, 4 steps): 11 s on 4 vCPUs (Intel Xeon)", "notes_on_the_results": {"notes": ["Its formation energy is from bcc Ba (space group Im-3m), hcp Y (space group P6_3/mmc, ferromagnetic in the lowest state that our search found in r²SCANh, unlike the real metal; the moments lower it by about 75 meV per atom), bcc Ta (space group Im-3m) and O₂ molecules."]}}, {"method": "HSE06, corrected for spin–orbit coupling", "program": "dft", "structure_from": "HSE06", "spin_orbit_shift_from": {"formation energy": "r²SCAN+SOC"}, "values": {"formation energy": -3.286}, "vCPU_hours": 0.07, "longest_run": "HSE06+SOC single point (10 atoms, 3×3×3 k-mesh): 14 s on 16 vCPUs (AMD EPYC)", "notes_on_the_results": {"notes": ["Its formation energy is from bcc Ba (space group Im-3m), hcp Y (space group P6_3/mmc, ferromagnetic in the lowest state that our search found in HSE06, unlike the real metal; the moments lower it by about 50 meV per atom), bcc Ta (space group Im-3m) and O₂ molecules."]}}]}}